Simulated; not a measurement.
{"formula": "RbTi2(PO4)3", "space_group": "R-3c", "property": "the elastic constants, and the bulk, shear and Young's moduli", "method": {"name": "small strains, starting from the crystal as relaxed in vdW-DF-cx", "program": "VASP 6.6.1", "run_in": "vdW-DF-cx", "as_run": ["VASP strained the relaxed crystal, in vdW-DF-cx."], "by_quantity": ["bulk modulus: vdW-DF-cx, Hill's mean"], "in_general": "The cell is strained slightly along each independent direction, its atoms are relaxed, and the elastic constants are read from the stresses, in the ground state's own method and magnetic order. The moduli are Hill's means for a dense polycrystal at 0 K. They say how a perfect crystal gives at first, and nothing of when it yields or breaks. Our DFT code, VASP or ABINIT gives the forces and stresses, and our own scripts fit the constants to them. Outside our DFT code they also relax the atoms, and they correct VASP's stress for its cutoff."}, "notes": ["VASP strained the relaxed crystal, in vdW-DF-cx."], "values": {"bulk_modulus_in_GPa": 117, "shear_modulus_in_GPa": 58, "Young's_modulus_in_GPa": 149}, "structure": {"cell": {"a": 8.338, "c": 23.75}, "sites": [["Rb", "6b", 0, 0, 0], ["Ti", "12c", 0, 0, 0.151], ["P", "18e", 0.2781, 0, 0.25], ["O", "36f", 0.0323, 0.2013, 0.8976], ["O", "36f", 0.0688, 0.2129, 0.1994]], "relaxed_in": "vdW-DF-cx", "starting_structure": "a measured one from the Crystallography Open Database"}, "notes_on_the_results": {"notes": ["Elastic constants in GPa (atoms relaxed under strains of about 1%, x along a and y in the plane of a and b): C₁₁ = 163, C₁₂ = 65.0, C₁₃ = 102, C₃₃ = 226, C₄₄ = 81.6, C₁₄ = −12.0.", "A polycrystal, by Hill's mean: bulk modulus 117 GPa, shear modulus 58.0 GPa, Young's modulus 149 GPa, Poisson's ratio 0.29."]}, "run_times": {"this_calculation": ["The learned potential PET-OMat, finite-difference Hessian to precondition DFT's relaxation, 5 runs (36 atoms): 13 to 17 s each on 4 vCPUs (AMD EPYC), summing to 73 s.", "VASP, vdW-DF-cx relaxation in a fixed cell for the elastic constants, 5 runs (36 atoms, 50 k-points): from 5.5 min (2 steps) to 20 min (4 steps) on 32 vCPUs, summing to 72 min.", "Together these used 38 vCPU-hours."]}}